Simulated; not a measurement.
{"material": "Hf0.5Zr0.5O2 with Be on 3.12% of the cation sites and compensating vacancies on 1.56% of the O sites, stress-free", "series": ["Hf0.5Zr0.5O2 with 1 X on cation sites and 1 anion vacancy, in a cell of 32 formula units, stress-free: the element X changes", "Fluorite oxides with 1 Be on cation sites and 1 anion vacancy, in a cell of 32 formula units, stress-free: the host changes", "Hf0.5Zr0.5O2 with n Be on cation sites and n anion vacancies, in a cell of 32 formula units, stress-free: the number n changes"], "method": "Plane-wave PAW DFT in our DFT code, with static nuclei, in a neutral periodic cell of 32 formula units, Zr16Hf15BeO63. Structures were searched with the learned potential PET-MAD, which also proposed the steps, and relaxed on r²SCAN+rVV10's forces at the k-point (¼, ¼, ¼). Values in r²SCAN, PBEsol and LDA are each relaxed again in that functional, on its own lattice, and HSE06's are single points on the r²SCAN+rVV10 structures. Energies, gaps and charges are taken on four k-points that include Γ, after a search for lower electronic states, which also tries spin in the main method, and in the others if the gap is narrow. A gap is between the last filled and the first empty level there, a defect's included. The smooth cutoff is centred at 570 eV, or 510 eV in HSE06. The cell's edges are free and its angles held, but for the monoclinic phase's own. The polar phase's long axis is a, its polar and spacer layers alternate along b, and its polar axis is c. Space groups are those of the pure oxides. Each phase was tested for a plateau by relaxing its atoms further, towards 0.001 eV/Å, and then its cell if they moved, and any fall of over 0.5 meV per formula unit was kept. The cations are in one fixed quasi-random arrangement. Coordinations are Hoppe's effective ones, with their weighted bond lengths. PET-MAD tried each compensating vacancy or guest anion on each site in turn, separately in each stress-free phase. The search for the tetragonal phase leans against forms in which Hf and Zr lose their eighth bond, and of two searches for a sevenfold phase, one that keeps it whole is preferred to one that half collapses. Two cells' levels are lined up by the mean electrostatic potential at their O atoms. There is no vibrational, surface or interface energy.", "known_errors": ["The checks against measurements give mean differences, for r²SCAN+rVV10 unless another method is named. Our marks were set beforehand. A value's is in brackets, and changes between compositions or stresses have to be within 50% of their size, with 80% going the right way.", "The polar phase's lattice constants, against measured ones of HfO2 with Ce, Y or Zr and of ZrO2: 0.6% off on 16 values (mark 1%). This met our marks.", "The HSE06 gap, against a film of Hf0.5Zr0.5O2: 6% too high on 1 value (mark 10%). This met our marks.", "The tetragonal phase's energy over the monoclinic's at 0 K, against the heats of that change in hot HfO2 and ZrO2: 28% too high on 2 values (mark 30%); the change is 98% off. This missed our marks.", "Whether the dopants with which one lab found a high remanent polarisation (Y, La, Sr, Ba, Nd, Sm and Er) favour polar over monoclinic HfO2, at 6.25%, more than those with a low one (Al, Ga, In, Mg, Co and Ni): 42 of 42 pairs go the right way. This met our marks. The order within either group wasn't tested.", "Which way HfO2's phases move with more Y, Sr, Ba, Mg or Ce, against experiment: 5 of 6 go the right way. This met our marks. The wrong one is Mg's.", "Other dopants weren't checked, nor the effects of vacancies or strain.", "VASP's r²SCAN+rVV10 differs by 6% on 23 energies (of 36 meV per formula unit on average).", "In undoped crystals, on 33 energies (of 47 meV per formula unit on average), the differences from the RPA are 6% for r²SCAN+rVV10, 33% for r²SCAN, 13% for PBEsol, 35% for LDA and 50% for HSE06.", "A doped cell's stress-free phases are searched twice, the second time harder. So a lower form may remain.", "Another quasi-random arrangement of the dopants changed 84 energies between phases by 24% on average, and 28 meV per formula unit at most."], "doubts": ["Some of these results are doubtful; see the notes after them."], "energy_over_the_polar_phase_meV_per_formula_unit": {"monoclinic (P2₁/c)": {"r²SCAN+rVV10": -40.1, "r²SCAN": -55.1, "PBEsol": -56.1, "LDA": -44.8, "HSE06": -64.5, "methods_agree_on_the_sign": "yes"}, "antipolar orthorhombic (Pbca)": {"r²SCAN+rVV10": -6.7, "r²SCAN": -2.8, "PBEsol": -5.1, "LDA": -7.3, "HSE06": 0.6, "methods_agree_on_the_sign": "too close to tell"}, "tetragonal (P4₂/nmc)": {"r²SCAN+rVV10": 18.0, "r²SCAN": 20.6, "PBEsol": 15.6, "LDA": 5.7, "HSE06": 20.5, "methods_agree_on_the_sign": "yes"}, "non-polar orthorhombic (Pbcn)": {"r²SCAN+rVV10": 88.1, "r²SCAN": 50.6, "PBEsol": 85.1, "HSE06": 30.5, "methods_agree_on_the_sign": "yes among these, but there is no value in LDA"}}, "lowest_of_these": {"r²SCAN+rVV10": "monoclinic", "r²SCAN": "monoclinic", "PBEsol": "monoclinic", "LDA": "monoclinic", "HSE06": "monoclinic"}, "changes": {"from": "Hf0.5Zr0.5O2, stress-free", "the monoclinic (P2₁/c) phase's energy over the polar phase's, in meV per formula unit": {"r²SCAN+rVV10": -1.2, "r²SCAN": 0.6, "PBEsol": 0.3, "LDA": -0.6, "HSE06": 1.1, "methods_agree_on_the_sign": "too close to tell"}, "the antipolar orthorhombic (Pbca) phase's energy over the polar phase's, in meV per formula unit": {"r²SCAN+rVV10": 10.1, "r²SCAN": 10.2, "PBEsol": 8.9, "LDA": 8.6, "HSE06": 11.1, "methods_agree_on_the_sign": "yes"}, "the tetragonal (P4₂/nmc) phase's energy over the polar phase's, in meV per formula unit": {"r²SCAN+rVV10": -35.9, "r²SCAN": -35.8, "PBEsol": -34.9, "LDA": -33.5, "HSE06": -33.7, "methods_agree_on_the_sign": "yes"}, "the non-polar orthorhombic (Pbcn) phase's energy over the polar phase's, in meV per formula unit": {"r²SCAN+rVV10": -0.2, "r²SCAN": 4.1, "PBEsol": -0.4, "HSE06": 11.0, "methods_agree_on_the_sign": "too close to tell among these, but there is no value in LDA"}, "the polar phase's gap, in eV": {"r²SCAN+rVV10": -0.32, "r²SCAN": -0.26, "PBEsol": -0.19, "LDA": -0.25, "HSE06": -0.28, "methods_agree_on_the_sign": "yes"}, "the polar phase's last filled and first empty levels, in eV": {"HSE06": [0.05, -0.23]}}, "phases": {"polar orthorhombic (Pca2₁)": {"search": "PET-MAD relaxed 99 starts, of which 99 kept this phase, and r²SCAN+rVV10 refined 12.", "r²SCAN+rVV10": {"a_b_c_A": [5.244, 5.038, 5.08], "volume_per_cation_site_A3": 33.56, "by_element": {"Be": {"coordination": 3.0, "bond_A": 1.565, "bader_charge_e": 1.76}, "Hf": {"coordination": 6.7, "bond_A": 2.127, "bader_charge_e": 2.73}, "Zr": {"coordination": 6.6, "bond_A": 2.142, "bader_charge_e": 2.69}, "O": {"coordination": 3.2, "bond_A": 2.105, "bader_charge_e": -1.36}}, "mean_anion_shifts_from_fluorite_A": {"tetragonal_along_a": 0.346, "polar_along_c": 0.235, "antipolar_along_c": 0.273}, "rms_shift_from_the_pure_phase_A": 0.14}, "r²SCAN": {"a_b_c_A": [5.261, 5.049, 5.096]}, "PBEsol": {"a_b_c_A": [5.237, 5.033, 5.073]}, "LDA": {"a_b_c_A": [5.191, 4.995, 5.031]}, "gap_eV": {"r²SCAN+rVV10": 4.26, "r²SCAN": 4.32, "PBEsol": 3.84, "LDA": 3.8, "HSE06": 5.44}, "lowest_sites_found": [{"what": "anion vacancy", "bonded_sites": ["Be", "Hf", "Zr"], "nearest_dopant_A": 2.0}]}, "monoclinic (P2₁/c)": {"search": "PET-MAD relaxed 107 starts, of which 107 kept this phase, and r²SCAN+rVV10 refined 10.", "r²SCAN+rVV10": {"a_b_c_A": [5.287, 5.104, 5.198], "angles_deg": [90.0, 90.0, 99.1], "volume_per_cation_site_A3": 34.63, "by_element": {"Be": {"coordination": 3.0, "bond_A": 1.573, "bader_charge_e": 1.76}, "Hf": {"coordination": 6.6, "bond_A": 2.123, "bader_charge_e": 2.72}, "Zr": {"coordination": 6.6, "bond_A": 2.136, "bader_charge_e": 2.68}, "O": {"coordination": 3.3, "bond_A": 2.103, "bader_charge_e": -1.36}}}, "r²SCAN": {"a_b_c_A": [5.316, 5.126, 5.197], "angles_deg": [90.0, 90.0, 99.3]}, "PBEsol": {"a_b_c_A": [5.29, 5.106, 5.185], "angles_deg": [90.0, 90.0, 99.4]}, "LDA": {"a_b_c_A": [5.235, 5.059, 5.154], "angles_deg": [90.0, 90.0, 99.4]}, "gap_eV": {"r²SCAN+rVV10": 4.12, "r²SCAN": 4.17, "PBEsol": 3.68, "LDA": 3.63, "HSE06": 5.26}, "last_filled_and_first_empty_levels'_shifts_from_the_polar_phase_eV": {"HSE06": [0.02, -0.15]}, "lowest_sites_found": [{"what": "anion vacancy", "bonded_sites": ["Be", "Hf", "Zr"], "nearest_dopant_A": 2.0}]}, "antipolar orthorhombic (Pbca)": {"search": "PET-MAD relaxed 91 starts, of which 90 kept this phase, and r²SCAN+rVV10 refined 15.", "r²SCAN+rVV10": {"a_b_c_A": [5.247, 5.0, 5.077], "volume_per_cation_site_A3": 33.3, "by_element": {"Be": {"coordination": 3.0, "bond_A": 1.573, "bader_charge_e": 1.76}, "Hf": {"coordination": 6.7, "bond_A": 2.128, "bader_charge_e": 2.73}, "Zr": {"coordination": 6.7, "bond_A": 2.147, "bader_charge_e": 2.69}, "O": {"coordination": 3.3, "bond_A": 2.107, "bader_charge_e": -1.36}}}, "r²SCAN": {"a_b_c_A": [5.258, 5.015, 5.093]}, "PBEsol": {"a_b_c_A": [5.241, 4.995, 5.07]}, "LDA": {"a_b_c_A": [5.2, 4.955, 5.026]}, "gap_eV": {"r²SCAN+rVV10": 4.41, "r²SCAN": 4.41, "PBEsol": 3.88, "LDA": 3.89, "HSE06": 5.54}, "last_filled_and_first_empty_levels'_shifts_from_the_polar_phase_eV": {"HSE06": [-0.07, 0.03]}, "lowest_sites_found": [{"what": "anion vacancy", "bonded_sites": ["Be", "Hf", "Hf"], "nearest_dopant_A": 2.0}]}, "tetragonal (P4₂/nmc)": {"search": "PET-MAD relaxed 91 starts, of which 91 kept this phase, and r²SCAN+rVV10 refined 18.", "r²SCAN+rVV10": {"a_b_c_A": [5.187, 5.068, 5.066], "volume_per_cation_site_A3": 33.3, "by_element": {"Be": {"coordination": 3.9, "bond_A": 1.667, "bader_charge_e": 1.76}, "Hf": {"coordination": 6.5, "bond_A": 2.126, "bader_charge_e": 2.73}, "Zr": {"coordination": 6.5, "bond_A": 2.146, "bader_charge_e": 2.69}, "O": {"coordination": 3.2, "bond_A": 2.111, "bader_charge_e": -1.36}}, "rms_shift_from_the_pure_phase_A": 0.24, "share_of_Hf_and_Zr_with_eight_bonds_of_those_that_vacancies_allow": 0.7}, "r²SCAN": {"a_b_c_A": [5.211, 5.081, 5.078]}, "PBEsol": {"a_b_c_A": [5.175, 5.063, 5.061]}, "LDA": {"a_b_c_A": [5.103, 5.018, 5.018]}, "gap_eV": {"r²SCAN+rVV10": 4.55, "r²SCAN": 4.55, "PBEsol": 4.05, "LDA": 4.07, "HSE06": 5.72}, "last_filled_and_first_empty_levels'_shifts_from_the_polar_phase_eV": {"HSE06": [-0.08, 0.2]}, "lowest_sites_found": [{"what": "anion vacancy", "bonded_sites": ["Be", "Hf", "Hf", "Zr"], "nearest_dopant_A": 2.1}]}, "non-polar orthorhombic (Pbcn)": {"search": "PET-MAD relaxed 155 starts, of which 89 kept this phase, and r²SCAN+rVV10 refined 9.", "r²SCAN+rVV10": {"a_b_c_A": [5.624, 4.988, 5.18], "volume_per_cation_site_A3": 36.33, "by_element": {"Be": {"coordination": 3.0, "bond_A": 1.564, "bader_charge_e": 1.76}, "Hf": {"coordination": 5.7, "bond_A": 2.077, "bader_charge_e": 2.73}, "Zr": {"coordination": 5.7, "bond_A": 2.092, "bader_charge_e": 2.7}, "O": {"coordination": 2.8, "bond_A": 2.061, "bader_charge_e": -1.36}}}, "r²SCAN": {"a_b_c_A": [5.707, 4.964, 5.217]}, "PBEsol": {"a_b_c_A": [5.652, 4.97, 5.183]}, "gap_eV": {"r²SCAN+rVV10": 4.52, "r²SCAN": 4.56, "PBEsol": 4.18, "HSE06": 5.7}, "last_filled_and_first_empty_levels'_shifts_from_the_polar_phase_eV": {"HSE06": [-0.24, 0.03]}, "lowest_sites_found": [{"what": "anion vacancy", "bonded_sites": ["Be", "Hf", "Zr"], "nearest_dopant_A": 2.0}]}}, "r²SCAN+rVV10_structure_of_the_polar_phase": {"cell_A": [[10.488, 0.0, 0.0], [0.0, 10.076, 0.0], [0.0, 0.0, 10.161]], "fractional_positions": {"Be": "0.0225 0.0298 0.0971", "Hf": "0.0173 0.0102 0.4922; 0.9850 0.2374 0.7480; 0.0182 0.5051 0.4965; 0.9831 0.7386 0.2493; 0.2662 0.2402 0.4975; 0.2683 0.7430 0.4973; 0.4834 0.2411 0.2480; 0.4842 0.2392 0.7462; 0.5106 0.5052 0.9970; 0.5165 0.5072 0.4995; 0.4816 0.7387 0.2479; 0.7381 0.0120 0.7450; 0.7697 0.2384 0.9935; 0.7667 0.2398 0.4967; 0.7483 0.7369 0.0083", "Zr": "0.9855 0.2464 0.2473; 0.0149 0.5135 0.9961; 0.9913 0.7379 0.7316; 0.2381 0.0075 0.2480; 0.2268 0.0102 0.7535; 0.2629 0.2389 0.9933; 0.2351 0.5091 0.2452; 0.2355 0.5053 0.7484; 0.2613 0.7478 0.9934; 0.5180 0.0093 0.9958; 0.5159 0.0092 0.4977; 0.4838 0.7425 0.7465; 0.7371 0.0084 0.2441; 0.7333 0.5027 0.2498; 0.7360 0.5062 0.7512; 0.7649 0.7424 0.4982", "O": "0.1306 0.1378 0.1208; 0.1182 0.1456 0.3705; 0.1309 0.1430 0.6167; 0.1304 0.1662 0.8615; 0.0651 0.4138 0.1758; 0.1826 0.4082 0.4267; 0.0669 0.4100 0.6763; 0.1860 0.4186 0.9346; 0.1297 0.6506 0.1223; 0.1161 0.6436 0.3726; 0.1360 0.6429 0.6189; 0.1118 0.6466 0.8688; 0.0628 0.9123 0.1854; 0.1848 0.9095 0.4269; 0.0657 0.9095 0.6695; 0.1745 0.9042 0.9185; 0.3866 0.1054 0.1222; 0.3671 0.1067 0.3728; 0.3842 0.1079 0.6217; 0.3706 0.1025 0.8724; 0.3141 0.3368 0.1806; 0.4336 0.3406 0.4272; 0.3178 0.3398 0.6752; 0.4314 0.3401 0.9228; 0.3824 0.6034 0.1230; 0.3662 0.6061 0.3733; 0.3850 0.6056 0.6214; 0.3643 0.6078 0.8723; 0.3173 0.8395 0.1764; 0.4339 0.8410 0.4240; 0.3179 0.8413 0.6743; 0.4360 0.8408 0.9274; 0.6378 0.1429 0.1211; 0.6169 0.1442 0.3710; 0.6344 0.1465 0.6219; 0.6162 0.1443 0.8717; 0.5645 0.4067 0.1758; 0.6819 0.4079 0.4277; 0.5677 0.4102 0.6795; 0.6838 0.4108 0.9302; 0.6274 0.6394 0.1269; 0.6144 0.6433 0.3746; 0.6364 0.6424 0.6258; 0.6114 0.6418 0.8773; 0.5713 0.9028 0.1727; 0.6848 0.9098 0.4251; 0.5697 0.9102 0.6766; 0.6974 0.9092 0.9253; 0.8921 0.1022 0.1175; 0.8676 0.1063 0.3694; 0.8839 0.1048 0.6165; 0.8599 0.1188 0.8609; 0.8165 0.3364 0.1754; 0.9313 0.3415 0.4251; 0.8166 0.3425 0.6715; 0.9285 0.3533 0.9183; 0.8781 0.6041 0.1231; 0.8661 0.6056 0.3731; 0.8865 0.6031 0.6222; 0.8669 0.6426 0.8763; 0.8208 0.8394 0.1703; 0.9336 0.8392 0.4268; 0.8217 0.8420 0.6793"}}, "notes_on_the_results": {"doubts": ["In LDA, the Pbcn phase relaxed to a structure nearer to the tetragonal phase. It ended 0.21 Å rms from the pure tetragonal phase, with 1 atom over 0.7 Å from its sites, and 9% of the way to the antipolar phase."]}, "run_times": ["one phase's search with PET-MAD, and its r²SCAN+rVV10 relaxations in our DFT code, 10 runs (95 atoms): 576 to 2,629 s each on 8 vCPUs (AMD EPYC).", "tighter r²SCAN+rVV10 relaxations of the phases in our DFT code, 5 runs (95 atoms): 58 to 129 s each on 8 vCPUs (AMD EPYC, Intel Xeon).", "r²SCAN+rVV10 single points in our DFT code, with a search for lower electronic states and Bader charges (95 atoms): 1,054 s on 16 vCPUs (AMD EPYC).", "the phases, bands and saddle relaxed again in r²SCAN, in our DFT code, with steps from PET-MAD (95 atoms): 3,885 s on 8 vCPUs (AMD EPYC).", "tighter r²SCAN relaxations of the phases in our DFT code (95 atoms): 593 s on 8 vCPUs (Intel Xeon).", "r²SCAN single points in our DFT code, with a search for lower electronic states (95 atoms): 620 s on 16 vCPUs (AMD EPYC).", "the phases, bands and saddle relaxed again in PBEsol, in our DFT code, with steps from PET-MAD (95 atoms): 1,679 s on 8 vCPUs (AMD EPYC).", "tighter PBEsol relaxations of the phases in our DFT code (95 atoms): 227 s on 8 vCPUs (AMD EPYC).", "PBEsol single points in our DFT code, with a search for lower electronic states (95 atoms): 138 s on 16 vCPUs (AMD EPYC).", "the phases, bands and saddle relaxed again in LDA, in our DFT code, with steps from PET-MAD (95 atoms): 2,590 s on 8 vCPUs (AMD EPYC).", "tighter LDA relaxations of the phases in our DFT code (95 atoms): 321 s on 8 vCPUs (Intel Xeon).", "LDA single points in our DFT code, with a search for lower electronic states (95 atoms): 110 s on 16 vCPUs (AMD EPYC).", "HSE06 single points in our DFT code, with a search for lower electronic states (95 atoms): 79 s on one H200.", "r²SCAN+rVV10 single points in our DFT code, with a search for lower electronic states (95 atoms): 154 s on 16 vCPUs (Intel Xeon).", "HSE06 single points in our DFT code, with a search for lower electronic states (95 atoms): 75 s on one H100."]}